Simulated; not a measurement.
{"formula": "Ca2Mn2O5", "space_group": "Pbam", "property": "altermagnetism and spin splitting", "method": {"name": "r²SCAN+U (U = 1.7 eV on Mn)", "program": "dft", "known_error": "Its classing of a given order agreed with a second analysis for all 137 antiferromagnets in our tests, so it is as sure as the calculated order and structure."}, "notes": ["The remaining notes are on the crystal's structure and ground state.", "In our tests on oxides, the gap in r²SCAN with a U missed measured ones by 0.5 eV on average, and was about as often too wide as too narrow.", "r²SCAN+U can choose the wrong magnetic order, or give one to a crystal that really has none."], "values": {"is_altermagnet": false, "largest_spin_moment_within_a_sphere_μB": 3.15, "best_other_order_less_best_altermagnet_meV_per_magnetic_atom": -96}, "structure": {"cell": {"a": 5.409, "b": 10.117, "c": 3.766}, "sites": [["Ca", "4g", 0.1817, 0.1368, 0], ["Mn", "4h", 0.2138, 0.3851, 0.5], ["O", "2b", 0, 0, 0.5], ["O", "4g", 0.2113, 0.3974, 0], ["O", "4h", 0.0808, 0.711, 0.5]], "relaxed_in": "r²SCAN+U (U = 1.7 eV on Mn)", "starting_structure": "a calculated one from the Materials Project"}, "ground_state": {"method": "r²SCAN+U", "program": "dft", "energy_above_hull_meV_per_atom": 33, "magnetic_order": "antiferromagnetic"}, "notes_on_the_results": {"notes": ["In the calculated order, spins are opposed in all of the Mn–Mn pairs at 3.28 Å and in all at 3.77 Å. The real crystal's pattern can be another.", "It isn't an altermagnet, since a translation takes one spin's atoms to the other's, which makes the two spins' bands the same at every k-point. Of the orders that were searched, the best altermagnet lies 96 meV per Mn higher. That compares the best order of each sort on the structure and k-points of the search's rougher runs, and so leaves out what each gains by relaxing."]}}